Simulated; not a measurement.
{"formula": "Sc4SnAsTe2", "space_group": "P2/m", "property": "optical response and colour of a metal", "method": {"name": "r²SCAN", "program": "dft", "known_error": "In our tests on 21 metals, its reflectance near 633 nm missed the measured one by 4 percentage points in the median, but by 19 to 28 in copper, TiN and AuAl₂, and in an earlier test by 38 in VN."}, "notes": ["The spectrum is that of independent particles, without local fields or spin–orbit coupling. The free electrons' damping isn't calculated, but taken as 0.1 eV. The transitions between bands are smeared by 0.1 eV, and their lifetimes, which would smooth peaks and dips, are left out.", "A reflectance is a flat surface's at normal incidence, and the colour is that of its mirror reflection in daylight. They and ε are means over polarisations. The film is free-standing and has that mean ε, and the sunlight is AM1.5G. The sphere is far smaller than the wavelength, and a value for a range is a mean over photon energy.", "The lowest plasmon is taken as the first energy at which ε₁ rises through zero with an ε₂ under 2, or under 5 if that zero is sharp. The strongest peak of energy loss can lie far higher. Over 8 eV ε₁ often grazes zero, so the plasmon can be many eV wide, and another zero could have counted. Its energy hasn't been tested against measurement."], "values": {"unscreened_plasma_energy_of_free_electrons_eV": 3.21, "least_unscreened_plasma_energy_over_polarisations_eV": 2.93, "polarisation_of_plasmon_and_onset": "in the direction in which the crystal conducts best", "lowest_plasmon_eV": 16.21, "interband_onset_eV": null, "reflectance_percent": {"450 nm": 37, "550 nm": 38, "633 nm": 38, "650 nm": 39}, "permittivity_at_633_nm": {"ε1": 5.3, "ε2": 11}, "interband_ε2": {"0.5 eV": 4.6, "0.75 eV": 6.8, "1 eV": 10, "1.25 eV": 11, "1.5 eV": 14, "2 eV": 11, "3 eV": 11, "5 eV": 8.3}, "colour_CIELAB": {"L*": 68, "a*": 1, "b*": 1, "C*": 1}, "sunlight_absorbed_by_an_opaque_piece_percent": 59, "daylight_through_a_10_nm_film_percent": 38, "width_of_hyperbolic_range_eV": 0.0, "absorption_of_a_small_sphere_in_water_um2_per_um3": {"400 to 700 nm": 14, "700 to 1350 nm": 6.2}, "mean_interband_ε2_from_800_to_2500_nm": 9.8}, "structure": {"cell": {"a": 7.093, "b": 4.075, "c": 7.134, "beta": 109.14}, "sites": [["Sc", "2m", 0.2681, 0, 0.7789], ["Sc", "2n", 0.2524, 0.5, 0.2296], ["Sn", "1a", 0, 0, 0], ["As", "1e", 0.5, 0.5, 0], ["Te", "1f", 0, 0.5, 0.5], ["Te", "1g", 0.5, 0, 0.5]], "relaxed_in": "r²SCAN", "starting_structure": "a calculated one from the Alexandria database"}, "ground_state": {"method": "r²SCAN", "program": "dft", "energy_above_hull_meV_per_atom": 48, "magnetic_order": "none"}, "notes_on_the_results": {"notes": ["The free electrons' plasma energy is 3.21 eV (3.4 along b, 3.3 at 14° from a and 2.9 at 33° from c). The plasmon is given for light polarised in the direction in which the crystal conducts best. That polarisation's ε₁ first rises through zero at 0.77 eV, but with an ε₂ of 12 that is too damped to count as a plasmon. The lowest zero that is sharp, or has little loss, is the plasmon at 16.21 eV.", "Up to 8 eV, the mean ε₂ of the transitions between bands has local peaks of 15 at 1.6 eV and 12 at 3.1 eV. For light polarised in the direction in which the crystal conducts best, the ε₂ of the transitions between bands is already over 1 at 0.3 eV, the lowest energy that is looked at, so no onset is given. A clear window, in which it stays under 1 just above the plasmon, is looked for only where the plasmon lies under 5 eV.", "At 633 nm, depending on the polarisation, the reflectance runs from 36 to 43%, a contrast of 7 points.", "Between 0.5 and 5 eV, a small sphere of it in water absorbs with its most prominent peak at 0.73 eV, where its cross-section for each volume is 7.4 μm² per μm³ and ε is −2.4 + 6.3i for the polarisation that absorbs most. By 5 eV that cross-section has risen further, to 56. The sphere's plasmon needs ε₁ near −3.5 and a small ε₂.", "From 4.64 eV to 6.27 eV, ε₁ is negative for one polarisation and positive for another, and that is the widest of several such stretches. But to count as hyperbolic it has to be larger in size than ε₂ in both, and no such range is 0.05 eV wide. Within that stretch it comes nearest at 5.60 eV, where ε is −1.5 + 6.2i along a and 0.77 + 6.9i perpendicular to the ab plane."]}, "run_times": {"this_property": ["r²SCAN single point with independent-particle optics (8 atoms, 324 k-points, 129 bands, k·p interpolation between the k-points): 2.7 min on 4 vCPUs (AMD EPYC)."]}}